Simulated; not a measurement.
{"formula": "Hg2ZnF8", "space_group": "P-1", "property": "magnetic ground state among collinear orders", "method": {"name": "r²SCAN+rVV10", "program": "dft", "known_error": "On insulators without a U in our tests, it told rightly whether a magnet has a net moment or is an antiferromagnet in 124 of 135, missed measured ordered moments by 0.4 μB on average, and gave an order to 9 of 22 that really have none. Its competing phases and elements may have used any of our builds. Put on one zero, their energies agreed within 0.13 meV per atom in nine of ten, but about one magnetic run in fifty ended in another state."}, "notes": ["The moments are spins alone, and a site's is that within a sphere whose radius is about 0.4 of its atom's shortest bond.", "A label such as F4 counts that element's sites, in the structure's order.", "The values with spin–orbit coupling rest on a further run, with no atom moved and the spins started along c. All the others leave it out."], "caution": "Some of these results are doubtful; see the notes after them.", "structure": {"cell": {"a": 4.878, "b": 5.617, "c": 5.72, "alpha": 73.11, "beta": 77.11, "gamma": 78.67}, "sites": [["Hg", "2i", 0.2984, 0.3449, 0.3383], ["Zn", "1a", 0, 0, 0], ["F", "2i", 0.2355, 0.5899, 0.56], ["F", "2i", 0.2393, 0.6575, 0.0361], ["F", "2i", 0.2501, 0.0541, 0.6645], ["F", "2i", 0.2741, 0.1149, 0.1251]], "relaxed_in": "r²SCAN+rVV10", "starting_structure": "a calculated one from the Alexandria database"}, "values": {"magnetic_order": "antiferromagnetic", "kind_of_order_is_decided_in_this_method": true, "net_moment_μB_per_formula_unit": 0.0, "site_moments_μB": {"Hg": [0.29, -0.29], "F4": [0.12, -0.12], "F1": [0.16, -0.16], "F2": [0.13, -0.13], "F3": [0.13, -0.13]}, "with_spin_orbit": {"sizes_of_spin_moments_μB": {"Hg": 0.28, "F": 0.13}}, "without_it_on_the_same_k_points": {"sizes_of_spin_moments_μB": {"Hg": 0.29, "F": 0.13}}, "list_of_orders": [{"order": "the ground state's order (spins opposed in none of the Hg–Hg pairs at 3.53 Å, none at 3.90 Å and half at 4.05 Å)", "energy_meV_per_magnetic_atom": -34}, {"order": "spins opposed in none of the Hg–Hg pairs at 3.53 Å, all at 3.90 Å and half at 4.05 Å", "energy_meV_per_magnetic_atom": -33}, {"order": "spins opposed in all of the Hg–Hg pairs at 3.53 Å, all at 3.90 Å and half at 4.05 Å", "energy_meV_per_magnetic_atom": -28}, {"order": "spins opposed in all of the Hg–Hg pairs at 3.53 Å, none at 3.90 Å and half at 4.05 Å", "energy_meV_per_magnetic_atom": -27}, {"order": "parallel spins", "energy_meV_per_magnetic_atom": 0}]}, "ground_state": {"method": "r²SCAN+rVV10", "program": "dft", "energy_above_hull_meV_per_atom": 35}, "notes_on_the_results": {"notes": ["By their coarse meshes of k-points, the list's energies can be several meV off.", "The crystal's relaxation began in space group C2/m with 11 atoms in the primitive cell, and didn't keep that symmetry.", "Spins are parallel out to 3.89 Å, and opposed in all of the Hg–Hg pairs at 3.99 Å and in none at 4.09 Å. The spins form (001) layers 1.7 to 3.6 Å apart, two up and two down.", "This is the lowest state found from 13 collinear starts. The list's distances and energies, per Hg, are from rougher runs with fewer k-points, on the structure relaxed from parallel spins. With the two compared states relaxed and with the full k-points, this state lies 35 meV per Hg below parallel spins. The list leaves out further states, from −25 up. In the list, the state at 0 is a metal.", "In r²SCAN+rVV10, a gap as narrow as this crystal's is often half the real one, or less."]}}